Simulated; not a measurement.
{"formula": "Sr2AlNbO6", "space_group": "Fm-3m", "property": "point defect", "of": {"defect": "Si on Al's site"}, "method": {"name": "HSE06 supercell at one k-point, with the atoms held where r²SCAN left them after a search in PBEsol, and corrected for its size", "program": "VASP 6.6.1, with our DFT code for the band gap and the permittivities, and pydefect 0.10.1 for the correction"}, "notes": ["Charges from +1 to −1 were calculated, in a supercell of 60 atoms whose images lie 9.5 Å apart. There, at one mean-value k-point, away from Γ, VASP relaxed nine defect structures with PBEsol, and then, with r²SCAN, the best at each charge that the defect held. A relaxation stops, often at its first step in the second functional, once it is predicted to gain under 4 meV more in the first or 8 meV in the second, and that gain is counted. One that runs out of steps may have up to 50 meV left. The size correction (after Kumagai and Oba) uses a static permittivity of 26.", "Only the nearest neighbours are listed, so longer bonds may be left out.", "In such a compound of Nb, HSE06's gap may be too wide as well as too narrow, and the levels' depths err with it.", "The remaining notes are on the crystal's structure and ground state.", "In a wide-gap oxide of Ti, V, Nb, Ta, Mo or W, the gap in r²SCAN is typically 0 to 15% below the measured edge of absorption, by our tests."], "caution": "Some of these results are doubtful; see the notes after them.", "values": {"host_band_gap_eV": 4.51, "stable_charges": [1, 0], "further_charges_may_be_stable": true, "transition_levels": [{"charges": "+1/0", "above_valence_band_eV": 4.11, "below_conduction_band_eV": 0.41}]}, "structure": {"cell": {"a": 7.788}, "sites": [["Sr", "8c", 0.25, 0.25, 0.25], ["Al", "4a", 0, 0, 0], ["Nb", "4b", 0.5, 0.5, 0.5], ["O", "24e", 0.2455, 0, 0]], "relaxed_in": "r²SCAN", "starting_structure": "a calculated one from the Materials Cloud three-dimensional crystals database, as copied in the data set Massive Atomic Diversity"}, "ground_state": {"method": "r²SCAN", "program": "our DFT code", "energy_above_hull_meV_per_atom": 0, "magnetic_order": "none"}, "notes_on_the_results": {"notes": ["VASP then ran HSE06 on two of the defect's structures and on the perfect cell, with the atoms held. Those are the states that were stable in r²SCAN or might become so, and the hybrid hasn't tested any other charge. The valence-band top is the perfect cell's highest level, moved by r²SCAN's step from its k-point to the true top, and the gap of 4.5 eV is HSE06's by our DFT code.", "As the Fermi level rises through the gap, the defect's charge goes from +1 to 0. (+1/0) lies 4.11 eV above the valence-band top and 0.41 eV below the conduction-band bottom. No negative state was found to be stable in the gap (but no starting structure put a second electron into the first one's distortion).", "Counting from the valence-band top, the study from r²SCAN's energies, in the same gap, has (+1/0) at 3.94 eV. That study's energy at a charge of 0 isn't plain r²SCAN's, whose self-interaction tends to spread a carrier. The trapped electron's energy is taken from its orbital, as calculated in the same structure without that carrier.", "At a charge of +1, it has 6 O at 1.82 Å, where Al had 6 O at 1.91 Å. At a charge of 0, with one unpaired electron and 80% of the atoms' spin on one Nb, it has 6 O at 1.76 to 1.83 Å, where Al had 6 O at 1.91 Å.", "With self-interaction taken out, the study in r²SCAN traps an electron 0.57 eV from the conduction-band bottom, at a charge of 0. Methods can differ by half an eV or more on such a carrier, even on one structure.", "At a charge of −1 the extra electrons spread widely from each of the search's usual starting structures that settled in PBEsol, whose conduction band lies too low. So three distorted starting structures were relaxed again at a k-point where that band lies 0.05 eV higher. None gave a settled structure with those electrons localised in the gap. A DX centre isn't ruled out."], "on_the_method": {"known_error": "Twenty donors' levels were 0.13 eV from measured ones on average, but the eight deeper than 0.1 eV were 0.3 off and the worst 1.2."}}, "run_times": {"this_property": ["Our DFT code, r²SCAN single point (10 atoms, 4×4×4 k-mesh): 4 s on 4 vCPUs (Intel Xeon 6975P-C).", "Our DFT code, HSE06 single point (10 atoms, 4×4×4 k-mesh): 8 s on 16 vCPUs (Intel Xeon).", "Our DFT code, r²SCAN single point with band energies (10 atoms, 6×6×6 k-mesh, bands at 4 k-points): 6 s on 4 vCPUs (Intel Xeon 6975P-C).", "Our DFT code, r²SCAN DFPT Γ-point phonons, permittivity and Born charges with their ground state (10 atoms, 4×4×4 k-mesh, further k-points of its own for the field's response): 24 s on 4 vCPUs (AMD EPYC).", "pydefect, finite-size charge corrections, 12 runs: 1 to 3 s each on 4 vCPUs (AMD EPYC), summing to 26 s.", "Its runs, timed or not, include those on the perfect crystal, and the semilocal search for the defect's structures."]}}